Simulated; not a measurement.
{"material": "amorphous Si₀.₈Hf₀.₂O₁.₂₂N₀.₅₂ on GaN", "family": "amorphous insulators on GaN and silicon carbide", "design": {"channel": "GaN", "host": "Si", "guest": "Hf", "share": 0.2, "nitrogen": 0.3}, "what": "one periodic stack of amorphous Si₀.₈Hf₀.₂O₁.₂₂N₀.₅₂ and GaN(0001), with two interfaces", "formula": "Ga120Hf9H18N146O60Si36", "method": "Quenched from the melt with the learned potential PET-MAD, and partly relaxed in r²SCAN with the channel's inner planes held. The barriers use this stack's line-up, HSE06 edges for the channel, and dielectric-dependent PBE0 edges for the vibrating glass. The channel is two mirrored halves, whose backs are capped with hydrogen and face each other across a gap.", "check_against_measurements": {"summary": "Barriers for holes were compared with 18 photoemission values from three groups, mostly of simple oxides on GaN. A change of insulator within one group's values was 0.63 eV off, against 1.03 eV for predicting no change, but among the metal oxides alone it was hardly better than predicting no change. Barriers for electrons failed the same check (1.6 eV off, no better than no change), and oxynitrides, the interface's own dipole and the other properties are unchecked.", "properties": {"barrier for holes": {"bar": "missed, with an error in a change of 0.63 eV, where 0.5 was allowed and predicting no change gives 1.03", "least_change_taken_as_resolved": "0.65 eV"}}, "failed": {"barrier for electrons": "an error in a change of 1.63 eV, against a bar of 0.50 and 1.60 for predicting no change"}}, "known_limit": "Against 12 measured cases on GaN and SiC, ten of this method's conduction edges were within about 0.8 eV, as often high as low. MgO's was about 3 eV too low, and that of an oxide of Al and Ti 1.5 eV too high. So a change in the barrier for electrons between insulators was no better than predicting none.", "caveats": ["By our own rule, a cell is partly crystallised if its cations' strongest Bragg peak is over half a perfect crystal's. Glassy ones have 0.15 to 0.4 of it, and some lie between.", "The hybrid's gaps of these glasses can miss those of real films by about 2 eV either way. Silica's is 9.9 eV against a measured 8.9 (Afanas'ev and Stesmans, 2000), and MgO's barriers on GaN are 2.3 eV for holes and 0.1 for electrons, against a measured 1.2 and 2.8 (Supardan and colleagues, 2019)."], "against_photoemission": "This very pair wasn't compared. In the check's SiO₂ on GaN, the barrier for holes is within 0.1 eV of the median of 2 series of measurements (whose values span 1.2 eV). Nitrogen moves the valence edge, and this design may miss by another amount.", "quench_ps": 13.8, "partly_crystallised": false, "strongest_bragg_peak_of_the_cations": 0.194, "barriers_ev": {"electrons": 2.963, "holes": 0.257}, "r2scan_gap_at_one_k_point_ev": 1.146, "largest_force_left_ev_angstrom": 0.168, "structure_from_learned_potential": {"lattice_angstrom": [[9.567, 5.524, 0.0], [-9.567, 5.524, 0.0], [0.0, 0.0, 47.196]], "sites_fractional": [["Ga", 0.998, 0.4984, 0.5972], ["Ga", 0.1563, 0.8221, 0.6001], ["Ga", 0.001, 0.0001, 0.594], ["Ga", 0.1658, 0.3335, 0.595], ["Ga", 0.3387, 0.6649, 0.595], ["Ga", 0.3324, 0.1673, 0.5866], ["Ga", 0.5065, 0.5025, 0.5921], ["Ga", 0.6698, 0.8326, 0.5895], ["Ga", 0.4814, 0.9911, 0.5932], ["Ga", 0.6702, 0.343, 0.5979], ["Ga", 0.8617, 0.6779, 0.5966], ["Ga", 0.8281, 0.1628, 0.5944], ["N", 0.1695, 0.6633, 0.5826], ["N", 0.3228, 0.9982, 0.5793], ["N", 0.1653, 0.168, 0.581], ["N", 0.3351, 0.4978, 0.5808], ["N", 0.5024, 0.8356, 0.5799], ["N", 0.5012, 0.3335, 0.5806], ["N", 0.679, 0.6679, 0.5809], ["N", 0.8359, 0.0016, 0.5799], ["N", 0.6578, 0.1651, 0.5843], ["N", 0.8355, 0.5008, 0.5811], ["N", 0.008, 0.8451, 0.5789], ["N", 0.996, 0.3303, 0.5816], ["Ga", 0.1663, 0.6665, 0.541], ["Ga", 0.3305, 0.9971, 0.5384], ["Ga", 0.1643, 0.1664, 0.5386], ["Ga", 0.3329, 0.5001, 0.5394], ["Ga", 0.4994, 0.8333, 0.5387], ["Ga", 0.5023, 0.3347, 0.5386], ["Ga", 0.6702, 0.6667, 0.5393], ["Ga", 0.8347, 0.001, 0.5387], ["Ga", 0.6655, 0.1672, 0.5407], ["Ga", 0.8343, 0.5007, 0.5402], ["Ga", 0.0012, 0.8343, 0.5391], ["Ga", 0.9994, 0.3342, 0.5401], ["N", 0.0, 0.5, 0.5259], ["N", 0.1667, 0.8333, 0.5259], ["N", 0.0, 0.0, 0.5259], ["N", 0.1667, 0.3333, 0.5259], ["N", 0.3333, 0.6667, 0.5259], ["N", 0.3333, 0.1667, 0.5259], ["N", 0.5, 0.5, 0.5259], ["N", 0.6667, 0.8333, 0.5259], ["N", 0.5, 0.0, 0.5259], ["N", 0.6667, 0.3333, 0.5259], ["N", 0.8333, 0.6667, 0.5259], ["N", 0.8333, 0.1667, 0.5259], ["Ga", 0.0, 0.5, 0.4844], ["Ga", 0.1667, 0.8333, 0.4844], ["Ga", 0.0, 0.0, 0.4844], ["Ga", 0.1667, 0.3333, 0.4844], ["Ga", 0.3333, 0.6667, 0.4844], ["Ga", 0.3333, 0.1667, 0.4844], ["Ga", 0.5, 0.5, 0.4844], ["Ga", 0.6667, 0.8333, 0.4844], ["Ga", 0.5, 0.0, 0.4844], ["Ga", 0.6667, 0.3333, 0.4844], ["Ga", 0.8333, 0.6667, 0.4844], ["Ga", 0.8333, 0.1667, 0.4844], ["N", 0.1667, 0.6667, 0.4709], ["N", 0.3333, 1.0, 0.4709], ["N", 0.1667, 0.1667, 0.4709], ["N", 0.3333, 0.5, 0.4709], ["N", 0.5, 0.8333, 0.4709], ["N", 0.5, 0.3333, 0.4709], ["N", 0.6667, 0.6667, 0.4709], ["N", 0.8333, 1.0, 0.4709], ["N", 0.6667, 0.1667, 0.4709], ["N", 0.8333, 0.5, 0.4709], ["N", 0.0, 0.8333, 0.4709], ["N", 1.0, 0.3333, 0.4709], ["Ga", 0.1667, 0.6667, 0.4294], ["Ga", 0.3333, 1.0, 0.4294], ["Ga", 0.1667, 0.1667, 0.4294], ["Ga", 0.3333, 0.5, 0.4294], ["Ga", 0.5, 0.8333, 0.4294], ["Ga", 0.5, 0.3333, 0.4294], ["Ga", 0.6667, 0.6667, 0.4294], ["Ga", 0.8333, 1.0, 0.4294], ["Ga", 0.6667, 0.1667, 0.4294], ["Ga", 0.8333, 0.5, 0.4294], ["Ga", 0.0, 0.8333, 0.4294], ["Ga", 1.0, 0.3333, 0.4294], ["N", 0.0, 0.5, 0.4158], ["N", 0.1667, 0.8333, 0.4158], ["N", 0.0, 0.0, 0.4158], ["N", 0.1667, 0.3333, 0.4158], ["N", 0.3333, 0.6667, 0.4158], ["N", 0.3333, 0.1667, 0.4158], ["N", 0.5, 0.5, 0.4158], ["N", 0.6667, 0.8333, 0.4158], ["N", 0.5, 0.0, 0.4158], ["N", 0.6667, 0.3333, 0.4158], ["N", 0.8333, 0.6667, 0.4158], ["N", 0.8333, 0.1667, 0.4158], ["Ga", 0.0, 0.5, 0.3744], ["Ga", 0.1667, 0.8333, 0.3744], ["Ga", 0.0, 0.0, 0.3744], ["Ga", 0.1667, 0.3333, 0.3744], ["Ga", 0.3333, 0.6667, 0.3744], ["Ga", 0.3333, 0.1667, 0.3744], ["Ga", 0.5, 0.5, 0.3744], ["Ga", 0.6667, 0.8333, 0.3744], ["Ga", 0.5, 0.0, 0.3744], ["Ga", 0.6667, 0.3333, 0.3744], ["Ga", 0.8333, 0.6667, 0.3744], ["Ga", 0.8333, 0.1667, 0.3744], ["N", 0.1667, 0.6667, 0.3608], ["N", 0.3333, 1.0, 0.3608], ["N", 0.1667, 0.1667, 0.3608], ["N", 0.3333, 0.5, 0.3608], ["N", 0.5, 0.8333, 0.3608], ["N", 0.5, 0.3333, 0.3608], ["N", 0.6667, 0.6667, 0.3608], ["N", 0.8333, 1.0, 0.3608], ["N", 0.6667, 0.1667, 0.3608], ["N", 0.8333, 0.5, 0.3608], ["N", 0.0, 0.8333, 0.3608], ["N", 1.0, 0.3333, 0.3608], ["H", 0.3333, 1.0, 0.3392], ["H", 0.1667, 0.1667, 0.3392], ["H", 0.3333, 0.5, 0.3392], ["H", 0.5, 0.8333, 0.3392], ["H", 0.6667, 0.6667, 0.3392], ["H", 0.6667, 0.1667, 0.3392], ["H", 0.8333, 0.5, 0.3392], ["H", 0.0, 0.8333, 0.3392], ["H", 1.0, 0.3333, 0.3392], ["Ga", 0.003, 0.4976, 0.0009], ["Ga", 0.1664, 0.835, 0.0028], ["Ga", 0.9979, 0.9903, 0.0006], ["Ga", 0.1748, 0.3366, 0.9957], ["Ga", 0.3335, 0.6647, 0.9998], ["Ga", 0.3442, 0.1754, 0.0006], ["Ga", 0.5014, 0.5062, 0.0016], ["Ga", 0.6719, 0.8435, 0.0007], ["Ga", 0.4988, 0.9944, 0.997], ["Ga", 0.6704, 0.3373, 0.0018], ["Ga", 0.8373, 0.6706, 0.0022], ["Ga", 0.8415, 0.1641, 0.0024], ["N", 0.1672, 0.6664, 0.0132], ["N", 0.3404, 0.0024, 0.0139], ["N", 0.1687, 0.1646, 0.011], ["N", 0.3314, 0.4982, 0.0146], ["N", 0.4992, 0.8335, 0.0131], ["N", 0.5076, 0.3418, 0.0146], ["N", 0.6717, 0.6739, 0.0129], ["N", 0.84, 0.0028, 0.0162], ["N", 0.6689, 0.165, 0.01], ["N", 0.8358, 0.5018, 0.0142], ["N", 0.0, 0.8293, 0.0166], ["N", 0.0065, 0.332, 0.013], ["Ga", 0.1672, 0.6667, 0.055], ["Ga", 0.3348, 0.0006, 0.055], ["Ga", 0.1666, 0.1671, 0.0537], ["Ga", 0.332, 0.4992, 0.0551], ["Ga", 0.4993, 0.8333, 0.0546], ["Ga", 0.5004, 0.3345, 0.0557], ["Ga", 0.6674, 0.6678, 0.0551], ["Ga", 0.8345, 0.9999, 0.0563], ["Ga", 0.666, 0.1654, 0.0546], ["Ga", 0.8341, 0.5007, 0.0556], ["Ga", 1.0, 0.8333, 0.0567], ["Ga", 0.0024, 0.3333, 0.0548], ["N", 0.0, 0.5, 0.0686], ["N", 0.1667, 0.8333, 0.0686], ["N", 0.0, 0.0, 0.0686], ["N", 0.1667, 0.3333, 0.0686], ["N", 0.3333, 0.6667, 0.0686], ["N", 0.3333, 0.1667, 0.0686], ["N", 0.5, 0.5, 0.0686], ["N", 0.6667, 0.8333, 0.0686], ["N", 0.5, 0.0, 0.0686], ["N", 0.6667, 0.3333, 0.0686], ["N", 0.8333, 0.6667, 0.0686], ["N", 0.8333, 0.1667, 0.0686], ["Ga", 0.0, 0.5, 0.1101], ["Ga", 0.1667, 0.8333, 0.1101], ["Ga", 0.0, 0.0, 0.1101], ["Ga", 0.1667, 0.3333, 0.1101], ["Ga", 0.3333, 0.6667, 0.1101], ["Ga", 0.3333, 0.1667, 0.1101], ["Ga", 0.5, 0.5, 0.1101], ["Ga", 0.6667, 0.8333, 0.1101], ["Ga", 0.5, 0.0, 0.1101], ["Ga", 0.6667, 0.3333, 0.1101], ["Ga", 0.8333, 0.6667, 0.1101], ["Ga", 0.8333, 0.1667, 0.1101], ["N", 0.1667, 0.6667, 0.1236], ["N", 0.3333, 1.0, 0.1236], ["N", 0.1667, 0.1667, 0.1236], ["N", 0.3333, 0.5, 0.1236], ["N", 0.5, 0.8333, 0.1236], ["N", 0.5, 0.3333, 0.1236], ["N", 0.6667, 0.6667, 0.1236], ["N", 0.8333, 1.0, 0.1236], ["N", 0.6667, 0.1667, 0.1236], ["N", 0.8333, 0.5, 0.1236], ["N", 0.0, 0.8333, 0.1236], ["N", 1.0, 0.3333, 0.1236], ["Ga", 0.1667, 0.6667, 0.1651], ["Ga", 0.3333, 1.0, 0.1651], ["Ga", 0.1667, 0.1667, 0.1651], ["Ga", 0.3333, 0.5, 0.1651], ["Ga", 0.5, 0.8333, 0.1651], ["Ga", 0.5, 0.3333, 0.1651], ["Ga", 0.6667, 0.6667, 0.1651], ["Ga", 0.8333, 1.0, 0.1651], ["Ga", 0.6667, 0.1667, 0.1651], ["Ga", 0.8333, 0.5, 0.1651], ["Ga", 0.0, 0.8333, 0.1651], ["Ga", 1.0, 0.3333, 0.1651], ["N", 0.0, 0.5, 0.1786], ["N", 0.1667, 0.8333, 0.1786], ["N", 0.0, 0.0, 0.1786], ["N", 0.1667, 0.3333, 0.1786], ["N", 0.3333, 0.6667, 0.1786], ["N", 0.3333, 0.1667, 0.1786], ["N", 0.5, 0.5, 0.1786], ["N", 0.6667, 0.8333, 0.1786], ["N", 0.5, 0.0, 0.1786], ["N", 0.6667, 0.3333, 0.1786], ["N", 0.8333, 0.6667, 0.1786], ["N", 0.8333, 0.1667, 0.1786], ["Ga", 0.0, 0.5, 0.2201], ["Ga", 0.1667, 0.8333, 0.2201], ["Ga", 0.0, 0.0, 0.2201], ["Ga", 0.1667, 0.3333, 0.2201], ["Ga", 0.3333, 0.6667, 0.2201], ["Ga", 0.3333, 0.1667, 0.2201], ["Ga", 0.5, 0.5, 0.2201], ["Ga", 0.6667, 0.8333, 0.2201], ["Ga", 0.5, 0.0, 0.2201], ["Ga", 0.6667, 0.3333, 0.2201], ["Ga", 0.8333, 0.6667, 0.2201], ["Ga", 0.8333, 0.1667, 0.2201], ["N", 0.1667, 0.6667, 0.2337], ["N", 0.3333, 1.0, 0.2337], ["N", 0.1667, 0.1667, 0.2337], ["N", 0.3333, 0.5, 0.2337], ["N", 0.5, 0.8333, 0.2337], ["N", 0.5, 0.3333, 0.2337], ["N", 0.6667, 0.6667, 0.2337], ["N", 0.8333, 1.0, 0.2337], ["N", 0.6667, 0.1667, 0.2337], ["N", 0.8333, 0.5, 0.2337], ["N", 0.0, 0.8333, 0.2337], ["N", 1.0, 0.3333, 0.2337], ["H", 0.3333, 1.0, 0.2553], ["H", 0.1667, 0.1667, 0.2553], ["H", 0.3333, 0.5, 0.2553], ["H", 0.5, 0.8333, 0.2553], ["H", 0.6667, 0.6667, 0.2553], ["H", 0.6667, 0.1667, 0.2553], ["H", 0.8333, 0.5, 0.2553], ["H", 0.0, 0.8333, 0.2553], ["H", 1.0, 0.3333, 0.2553], ["O", 0.6909, 0.3762, 0.9598], ["O", 0.9009, 0.2339, 0.684], ["N", 0.4025, 0.2539, 0.8308], ["O", 0.0134, 0.8706, 0.699], ["O", 0.1922, 0.5115, 0.6818], ["O", 0.8207, 0.1162, 0.6327], ["Hf", 0.0816, 0.0339, 0.6768], ["O", 0.305, 0.1454, 0.7195], ["N", 0.7803, 0.8175, 0.7341], ["O", 0.8088, 0.7907, 0.8693], ["Si", 0.2514, 0.0914, 0.8378], ["N", 0.1761, 0.0707, 0.8715], ["N", 0.1883, 0.6391, 0.73], ["O", 0.4927, 0.3076, 0.6833], ["O", 0.2729, 0.6495, 0.8704], ["O", 0.9591, 0.4506, 0.9636], ["N", 0.4029, 0.6911, 0.6338], ["Si", 0.1634, 0.0087, 0.9045], ["O", 0.6919, 0.9492, 0.9675], ["Hf", 0.8673, 0.6928, 0.7167], ["N", 0.0002, 0.8563, 0.9133], ["N", 0.5581, 0.7221, 0.845], ["O", 0.6611, 0.3921, 0.634], ["O", 0.5534, 0.9613, 0.6575], ["Si", 0.8577, 0.4888, 0.9472], ["O", 0.8689, 0.085, 0.8617], ["N", 0.148, 0.1559, 0.8203], ["Si", 0.462, 0.0029, 0.919], ["O", 0.1517, 0.5256, 0.8236], ["Si", 0.1011, 0.2239, 0.9355], ["O", 0.2717, 0.0729, 0.6675], ["Hf", 0.5239, 0.2387, 0.7919], ["O", 0.3231, 0.4464, 0.803], ["N", 0.4339, 0.5807, 0.9143], ["Si", 0.7903, 0.497, 0.8286], ["Si", 0.233, 0.2365, 0.7292], ["O", 0.0669, 0.6572, 0.6826], ["N", 0.4381, 0.8852, 0.8047], ["O", 0.5884, 0.54, 0.8767], ["O", 0.7205, 0.6827, 0.9201], ["Si", 0.8176, 0.9793, 0.6446], ["O", 0.3373, 0.404, 0.7307], ["O", 0.1833, 0.1787, 0.7612], ["N", 0.9782, 0.4797, 0.6372], ["O", 0.494, 0.5292, 0.9639], ["O", 0.0523, 0.5031, 0.7765], ["Si", 0.5396, 0.6772, 0.6451], ["N", 0.2123, 0.3652, 0.955], ["Si", 0.8352, 0.8242, 0.9026], ["Si", 0.0259, 0.5097, 0.7414], ["Hf", 0.6234, 0.4838, 0.6662], ["N", 0.3004, 0.9879, 0.9155], ["O", 0.34, 0.8921, 0.6242], ["Hf", 0.5326, 0.5138, 0.7442], ["O", 0.3305, 0.6461, 0.9615], ["N", 0.2354, 0.3827, 0.8557], ["Si", 0.1834, 0.4713, 0.7937], ["N", 0.8361, 0.0689, 0.7323], ["Si", 0.831, 0.9801, 0.9501], ["O", 0.0725, 0.3024, 0.7878], ["Si", 0.9909, 0.8215, 0.9491], ["Si", 0.3043, 0.3347, 0.8276], ["Si", 0.9703, 0.6159, 0.6533], ["Si", 0.3607, 0.5288, 0.9479], ["Si", 0.0827, 0.1591, 0.7873], ["O", 0.5966, 0.8967, 0.7079], ["N", 0.8039, 0.9607, 0.9138], ["Hf", 0.048, 0.3665, 0.6578], ["O", 0.7962, 0.2287, 0.894], ["Si", 0.5387, 0.2773, 0.9409], ["O", 0.5703, 0.1712, 0.9222], ["Si", 0.5681, 0.546, 0.9104], ["Si", 0.2807, 0.7379, 0.7584], ["Si", 0.3932, 0.1487, 0.6918], ["Si", 0.2981, 0.9115, 0.8022], ["Si", 0.5447, 0.97, 0.7756], ["O", 0.5323, 0.3614, 0.7628], ["N", 0.4016, 0.1769, 0.9628], ["O", 0.8924, 0.6478, 0.9586], ["N", 0.1498, 0.883, 0.9652], ["Si", 0.8742, 0.3953, 0.8849], ["O", 0.9827, 0.3572, 0.7308], ["O", 0.7163, 0.5928, 0.8295], ["O", 0.9369, 0.0144, 0.7821], ["N", 0.1774, 0.7761, 0.781], ["Si", 0.0137, 0.6353, 0.7822], ["O", 0.9353, 0.6068, 0.8118], ["Hf", 0.4597, 0.7271, 0.883], ["O", 0.1641, 0.1163, 0.9301], ["O", 0.5833, 0.6551, 0.6758], ["Si", 0.2049, 0.6536, 0.6941], ["O", 0.029, 0.4369, 0.8741], ["O", 0.9713, 0.9951, 0.636], ["O", 0.8338, 0.5958, 0.673], ["O", 0.5358, 0.3929, 0.9211], ["O", 0.2373, 0.9386, 0.8322], ["O", 0.706, 0.3566, 0.8115], ["O", 0.8147, 0.4541, 0.8605], ["O", 0.5716, 0.6315, 0.7773], ["Si", 0.6692, 0.6636, 0.8535], ["O", 0.4852, 0.0757, 0.7002], ["Si", 0.7536, 0.9232, 0.7107], ["O", 0.4251, 0.876, 0.7494], ["Si", 0.955, 0.2135, 0.7144], ["N", 0.9337, 0.5981, 0.7484], ["O", 0.3104, 0.6239, 0.7773], ["O", 0.9544, 0.1459, 0.9573], ["O", 0.8263, 0.9542, 0.6787], ["N", 0.3424, 0.8022, 0.6825], ["Si", 0.8595, 0.1209, 0.8947], ["Hf", 0.0759, 0.1805, 0.8629], ["Hf", 0.5112, 0.733, 0.8022], ["O", 0.4299, 0.9577, 0.9556], ["O", 0.6875, 0.8281, 0.6315], ["O", 0.1501, 0.3074, 0.6331], ["N", 0.0006, 0.7363, 0.6279], ["O", 0.5299, 0.5372, 0.6308], ["N", 0.902, 0.8899, 0.966], ["N", 0.6584, 0.9087, 0.7788], ["Si", 0.3983, 0.8288, 0.648], ["O", 0.864, 0.4759, 0.9136], ["N", 0.0329, 0.2217, 0.9037], ["Si", 0.3026, 0.005, 0.9519], ["O", 0.6686, 0.5404, 0.7132], ["Si", 0.8057, 0.9511, 0.76], ["N", 0.0971, 0.1915, 0.7057], ["Si", 0.1736, 0.4974, 0.8563], ["Si", 0.5002, 0.9435, 0.6913], ["O", 0.6084, 0.1342, 0.7728], ["O", 0.3439, 0.0581, 0.7868], ["O", 0.5047, 0.9121, 0.9002]]}, "structure_after_r2scan": {"lattice_angstrom": [[9.567, 5.524, 0.0], [-9.567, 5.524, 0.0], [0.0, 0.0, 47.196]], "sites_fractional": [["Ga", 0.9961, 0.4968, 0.5977], ["Ga", 0.1542, 0.819, 0.6002], ["Ga", 0.0007, 0.9989, 0.5947], ["Ga", 0.164, 0.3328, 0.5955], ["Ga", 0.3379, 0.6649, 0.5951], ["Ga", 0.3317, 0.1669, 0.5874], ["Ga", 0.5057, 0.5022, 0.5924], ["Ga", 0.6691, 0.8325, 0.59], ["Ga", 0.48, 0.9899, 0.5934], ["Ga", 0.6691, 0.342, 0.5982], ["Ga", 0.8598, 0.6761, 0.5965], ["Ga", 0.8277, 0.1622, 0.5947], ["N", 0.1681, 0.6615, 0.5825], ["N", 0.3227, 0.9986, 0.5793], ["N", 0.1643, 0.1675, 0.5813], ["N", 0.3342, 0.4972, 0.5811], ["N", 0.5021, 0.8354, 0.5799], ["N", 0.5004, 0.3336, 0.5807], ["N", 0.6779, 0.6682, 0.5809], ["N", 0.8356, 0.0008, 0.5801], ["N", 0.6573, 0.1643, 0.5843], ["N", 0.8342, 0.4995, 0.581], ["N", 0.0073, 0.8446, 0.5789], ["N", 0.995, 0.3296, 0.5816], ["Ga", 0.166, 0.6661, 0.5411], ["Ga", 0.3305, 0.9974, 0.5386], ["Ga", 0.1642, 0.1664, 0.5391], ["Ga", 0.3326, 0.4999, 0.5397], ["Ga", 0.4994, 0.8332, 0.5388], ["Ga", 0.5022, 0.3346, 0.5389], ["Ga", 0.6703, 0.6668, 0.5395], ["Ga", 0.8348, 0.0009, 0.539], ["Ga", 0.6653, 0.1672, 0.541], ["Ga", 0.8342, 0.5005, 0.5404], ["Ga", 0.0012, 0.8345, 0.5393], ["Ga", 0.9992, 0.3342, 0.5404], ["N", 0.0, 0.5, 0.5259], ["N", 0.1667, 0.8333, 0.5259], ["N", 0.0, 0.0, 0.5259], ["N", 0.1667, 0.3333, 0.5259], ["N", 0.3333, 0.6667, 0.5259], ["N", 0.3333, 0.1667, 0.5259], ["N", 0.5, 0.5, 0.5259], ["N", 0.6667, 0.8333, 0.5259], ["N", 0.5, 0.0, 0.5259], ["N", 0.6667, 0.3333, 0.5259], ["N", 0.8333, 0.6667, 0.5259], ["N", 0.8333, 0.1667, 0.5259], ["Ga", 0.0, 0.5, 0.4844], ["Ga", 0.1667, 0.8333, 0.4844], ["Ga", 0.0, 0.0, 0.4844], ["Ga", 0.1667, 0.3333, 0.4844], ["Ga", 0.3333, 0.6667, 0.4844], ["Ga", 0.3333, 0.1667, 0.4844], ["Ga", 0.5, 0.5, 0.4844], ["Ga", 0.6667, 0.8333, 0.4844], ["Ga", 0.5, 0.0, 0.4844], ["Ga", 0.6667, 0.3333, 0.4844], ["Ga", 0.8333, 0.6667, 0.4844], ["Ga", 0.8333, 0.1667, 0.4844], ["N", 0.1667, 0.6667, 0.4709], ["N", 0.3333, 1.0, 0.4709], ["N", 0.1667, 0.1667, 0.4709], ["N", 0.3333, 0.5, 0.4709], ["N", 0.5, 0.8333, 0.4709], ["N", 0.5, 0.3333, 0.4709], ["N", 0.6667, 0.6667, 0.4709], ["N", 0.8333, 1.0, 0.4709], ["N", 0.6667, 0.1667, 0.4709], ["N", 0.8333, 0.5, 0.4709], ["N", 0.0, 0.8333, 0.4709], ["N", 1.0, 0.3333, 0.4709], ["Ga", 0.1667, 0.6667, 0.4294], ["Ga", 0.3333, 1.0, 0.4294], ["Ga", 0.1667, 0.1667, 0.4294], ["Ga", 0.3333, 0.5, 0.4294], ["Ga", 0.5, 0.8333, 0.4294], ["Ga", 0.5, 0.3333, 0.4294], ["Ga", 0.6667, 0.6667, 0.4294], ["Ga", 0.8333, 1.0, 0.4294], ["Ga", 0.6667, 0.1667, 0.4294], ["Ga", 0.8333, 0.5, 0.4294], ["Ga", 0.0, 0.8333, 0.4294], ["Ga", 1.0, 0.3333, 0.4294], ["N", 0.0, 0.5, 0.4158], ["N", 0.1667, 0.8333, 0.4158], ["N", 0.0, 0.0, 0.4158], ["N", 0.1667, 0.3333, 0.4158], ["N", 0.3333, 0.6667, 0.4158], ["N", 0.3333, 0.1667, 0.4158], ["N", 0.5, 0.5, 0.4158], ["N", 0.6667, 0.8333, 0.4158], ["N", 0.5, 0.0, 0.4158], ["N", 0.6667, 0.3333, 0.4158], ["N", 0.8333, 0.6667, 0.4158], ["N", 0.8333, 0.1667, 0.4158], ["Ga", 0.0, 0.5, 0.3744], ["Ga", 0.1667, 0.8333, 0.3744], ["Ga", 0.0, 0.0, 0.3744], ["Ga", 0.1667, 0.3333, 0.3744], ["Ga", 0.3333, 0.6667, 0.3744], ["Ga", 0.3333, 0.1667, 0.3744], ["Ga", 0.5, 0.5, 0.3744], ["Ga", 0.6667, 0.8333, 0.3744], ["Ga", 0.5, 0.0, 0.3744], ["Ga", 0.6667, 0.3333, 0.3744], ["Ga", 0.8333, 0.6667, 0.3744], ["Ga", 0.8333, 0.1667, 0.3744], ["N", 0.1667, 0.6667, 0.3608], ["N", 0.3333, 1.0, 0.3608], ["N", 0.1667, 0.1667, 0.3608], ["N", 0.3333, 0.5, 0.3608], ["N", 0.5, 0.8333, 0.3608], ["N", 0.5, 0.3333, 0.3608], ["N", 0.6667, 0.6667, 0.3608], ["N", 0.8333, 1.0, 0.3608], ["N", 0.6667, 0.1667, 0.3608], ["N", 0.8333, 0.5, 0.3608], ["N", 0.0, 0.8333, 0.3608], ["N", 1.0, 0.3333, 0.3608], ["H", 0.3333, 1.0, 0.3392], ["H", 0.1667, 0.1667, 0.3392], ["H", 0.3333, 0.5, 0.3392], ["H", 0.5, 0.8333, 0.3392], ["H", 0.6667, 0.6667, 0.3392], ["H", 0.6667, 0.1667, 0.3392], ["H", 0.8333, 0.5, 0.3392], ["H", 0.0, 0.8333, 0.3392], ["H", 1.0, 0.3333, 0.3392], ["Ga", 0.0003, 0.496, 0.0007], ["Ga", 0.1642, 0.8343, 0.0022], ["Ga", 0.994, 0.9882, 0.0003], ["Ga", 0.1721, 0.3349, 0.9956], ["Ga", 0.331, 0.6627, 0.9998], ["Ga", 0.3421, 0.1743, 0.0002], ["Ga", 0.4989, 0.5048, 0.0013], ["Ga", 0.6696, 0.8428, 0.0007], ["Ga", 0.4964, 0.9926, 0.9963], ["Ga", 0.6684, 0.3361, 0.0014], ["Ga", 0.8349, 0.6694, 0.0016], ["Ga", 0.8399, 0.1622, 0.0007], ["N", 0.1648, 0.6655, 0.0131], ["N", 0.3383, 0.0012, 0.0136], ["N", 0.166, 0.163, 0.0111], ["N", 0.3292, 0.4965, 0.0147], ["N", 0.4967, 0.8322, 0.0131], ["N", 0.506, 0.3405, 0.0144], ["N", 0.6693, 0.6728, 0.0129], ["N", 0.838, 0.0023, 0.0161], ["N", 0.6674, 0.1641, 0.0098], ["N", 0.8335, 0.5008, 0.0141], ["N", 0.9978, 0.8281, 0.0164], ["N", 0.0039, 0.3305, 0.0128], ["Ga", 0.1667, 0.6666, 0.0548], ["Ga", 0.3346, 0.0004, 0.0547], ["Ga", 0.1661, 0.1668, 0.0536], ["Ga", 0.3317, 0.4989, 0.0551], ["Ga", 0.4989, 0.8333, 0.0545], ["Ga", 0.5003, 0.3344, 0.0555], ["Ga", 0.6671, 0.6678, 0.0549], ["Ga", 0.8344, 0.0003, 0.0561], ["Ga", 0.666, 0.165, 0.0542], ["Ga", 0.8338, 0.5007, 0.0554], ["Ga", 0.9997, 0.8331, 0.0564], ["Ga", 0.0018, 0.3327, 0.0545], ["N", 0.0, 0.5, 0.0686], ["N", 0.1667, 0.8333, 0.0686], ["N", 0.0, 0.0, 0.0686], ["N", 0.1667, 0.3333, 0.0686], ["N", 0.3333, 0.6667, 0.0686], ["N", 0.3333, 0.1667, 0.0686], ["N", 0.5, 0.5, 0.0686], ["N", 0.6667, 0.8333, 0.0686], ["N", 0.5, 0.0, 0.0686], ["N", 0.6667, 0.3333, 0.0686], ["N", 0.8333, 0.6667, 0.0686], ["N", 0.8333, 0.1667, 0.0686], ["Ga", 0.0, 0.5, 0.1101], ["Ga", 0.1667, 0.8333, 0.1101], ["Ga", 0.0, 0.0, 0.1101], ["Ga", 0.1667, 0.3333, 0.1101], ["Ga", 0.3333, 0.6667, 0.1101], ["Ga", 0.3333, 0.1667, 0.1101], ["Ga", 0.5, 0.5, 0.1101], ["Ga", 0.6667, 0.8333, 0.1101], ["Ga", 0.5, 0.0, 0.1101], ["Ga", 0.6667, 0.3333, 0.1101], ["Ga", 0.8333, 0.6667, 0.1101], ["Ga", 0.8333, 0.1667, 0.1101], ["N", 0.1667, 0.6667, 0.1236], ["N", 0.3333, 1.0, 0.1236], ["N", 0.1667, 0.1667, 0.1236], ["N", 0.3333, 0.5, 0.1236], ["N", 0.5, 0.8333, 0.1236], ["N", 0.5, 0.3333, 0.1236], ["N", 0.6667, 0.6667, 0.1236], ["N", 0.8333, 1.0, 0.1236], ["N", 0.6667, 0.1667, 0.1236], ["N", 0.8333, 0.5, 0.1236], ["N", 0.0, 0.8333, 0.1236], ["N", 1.0, 0.3333, 0.1236], ["Ga", 0.1667, 0.6667, 0.1651], ["Ga", 0.3333, 1.0, 0.1651], ["Ga", 0.1667, 0.1667, 0.1651], ["Ga", 0.3333, 0.5, 0.1651], ["Ga", 0.5, 0.8333, 0.1651], ["Ga", 0.5, 0.3333, 0.1651], ["Ga", 0.6667, 0.6667, 0.1651], ["Ga", 0.8333, 1.0, 0.1651], ["Ga", 0.6667, 0.1667, 0.1651], ["Ga", 0.8333, 0.5, 0.1651], ["Ga", 0.0, 0.8333, 0.1651], ["Ga", 1.0, 0.3333, 0.1651], ["N", 0.0, 0.5, 0.1786], ["N", 0.1667, 0.8333, 0.1786], ["N", 0.0, 0.0, 0.1786], ["N", 0.1667, 0.3333, 0.1786], ["N", 0.3333, 0.6667, 0.1786], ["N", 0.3333, 0.1667, 0.1786], ["N", 0.5, 0.5, 0.1786], ["N", 0.6667, 0.8333, 0.1786], ["N", 0.5, 0.0, 0.1786], ["N", 0.6667, 0.3333, 0.1786], ["N", 0.8333, 0.6667, 0.1786], ["N", 0.8333, 0.1667, 0.1786], ["Ga", 0.0, 0.5, 0.2201], ["Ga", 0.1667, 0.8333, 0.2201], ["Ga", 0.0, 0.0, 0.2201], ["Ga", 0.1667, 0.3333, 0.2201], ["Ga", 0.3333, 0.6667, 0.2201], ["Ga", 0.3333, 0.1667, 0.2201], ["Ga", 0.5, 0.5, 0.2201], ["Ga", 0.6667, 0.8333, 0.2201], ["Ga", 0.5, 0.0, 0.2201], ["Ga", 0.6667, 0.3333, 0.2201], ["Ga", 0.8333, 0.6667, 0.2201], ["Ga", 0.8333, 0.1667, 0.2201], ["N", 0.1667, 0.6667, 0.2337], ["N", 0.3333, 1.0, 0.2337], ["N", 0.1667, 0.1667, 0.2337], ["N", 0.3333, 0.5, 0.2337], ["N", 0.5, 0.8333, 0.2337], ["N", 0.5, 0.3333, 0.2337], ["N", 0.6667, 0.6667, 0.2337], ["N", 0.8333, 1.0, 0.2337], ["N", 0.6667, 0.1667, 0.2337], ["N", 0.8333, 0.5, 0.2337], ["N", 0.0, 0.8333, 0.2337], ["N", 1.0, 0.3333, 0.2337], ["H", 0.3333, 1.0, 0.2553], ["H", 0.1667, 0.1667, 0.2553], ["H", 0.3333, 0.5, 0.2553], ["H", 0.5, 0.8333, 0.2553], ["H", 0.6667, 0.6667, 0.2553], ["H", 0.6667, 0.1667, 0.2553], ["H", 0.8333, 0.5, 0.2553], ["H", 0.0, 0.8333, 0.2553], ["H", 1.0, 0.3333, 0.2553], ["O", 0.6873, 0.3739, 0.9595], ["O", 0.8802, 0.2335, 0.6843], ["N", 0.3964, 0.2523, 0.8303], ["O", 0.0088, 0.8687, 0.6984], ["O", 0.1857, 0.5088, 0.6819], ["O", 0.8207, 0.115, 0.6327], ["Hf", 0.082, 0.0379, 0.6784], ["O", 0.2708, 0.1342, 0.7142], ["N", 0.7743, 0.8174, 0.7337], ["O", 0.7996, 0.7904, 0.8692], ["Si", 0.2462, 0.0907, 0.8373], ["N", 0.1677, 0.0698, 0.8709], ["N", 0.1788, 0.6368, 0.7302], ["O", 0.48, 0.3046, 0.6823], ["O", 0.2632, 0.6441, 0.8714], ["O", 0.9552, 0.4505, 0.9634], ["N", 0.4026, 0.6912, 0.6339], ["Si", 0.1551, 0.0064, 0.9036], ["O", 0.6884, 0.9524, 0.9681], ["Hf", 0.8608, 0.6934, 0.7169], ["N", 0.992, 0.8543, 0.9129], ["N", 0.5472, 0.7191, 0.8446], ["O", 0.6583, 0.39, 0.6342], ["O", 0.544, 0.9636, 0.6572], ["Si", 0.8536, 0.4874, 0.9467], ["O", 0.8591, 0.0814, 0.8619], ["N", 0.1423, 0.1545, 0.8196], ["Si", 0.4539, 0.9991, 0.9184], ["O", 0.1482, 0.5278, 0.8234], ["Si", 0.0947, 0.2215, 0.9352], ["O", 0.2656, 0.0691, 0.6637], ["Hf", 0.5166, 0.236, 0.7915], ["O", 0.3153, 0.4442, 0.8027], ["N", 0.4258, 0.5754, 0.9145], ["Si", 0.7826, 0.4974, 0.8285], ["Si", 0.2179, 0.239, 0.7275], ["O", 0.0595, 0.6524, 0.6827], ["N", 0.4298, 0.881, 0.8043], ["O", 0.5793, 0.5412, 0.8766], ["O", 0.7132, 0.6811, 0.9201], ["Si", 0.818, 0.9788, 0.6449], ["O", 0.332, 0.4033, 0.7288], ["O", 0.1732, 0.1789, 0.7595], ["N", 0.9745, 0.4758, 0.6376], ["O", 0.4884, 0.5242, 0.9637], ["O", 0.0428, 0.5027, 0.7768], ["Si", 0.5384, 0.6773, 0.6456], ["N", 0.2062, 0.3618, 0.9551], ["Si", 0.8265, 0.8224, 0.9024], ["Si", 0.015, 0.5104, 0.7419], ["Hf", 0.6195, 0.4818, 0.6665], ["N", 0.2927, 0.9856, 0.9149], ["O", 0.3338, 0.8856, 0.6235], ["Hf", 0.5253, 0.5084, 0.7434], ["O", 0.3268, 0.6433, 0.9618], ["N", 0.2269, 0.3797, 0.8552], ["Si", 0.1758, 0.4703, 0.7936], ["N", 0.8255, 0.0677, 0.7325], ["Si", 0.8243, 0.9782, 0.95], ["O", 0.0654, 0.3017, 0.7874], ["Si", 0.9845, 0.8202, 0.9486], ["Si", 0.2981, 0.3325, 0.827], ["Si", 0.9652, 0.6128, 0.6533], ["Si", 0.3551, 0.5251, 0.9479], ["Si", 0.0758, 0.1583, 0.7866], ["O", 0.5908, 0.8983, 0.7067], ["N", 0.7958, 0.9588, 0.914], ["Hf", 0.0394, 0.3599, 0.6591], ["O", 0.7881, 0.2266, 0.894], ["Si", 0.5349, 0.2755, 0.9404], ["O", 0.5634, 0.1672, 0.9219], ["Si", 0.5615, 0.544, 0.9104], ["Si", 0.2729, 0.737, 0.7585], ["Si", 0.3798, 0.1443, 0.6892], ["Si", 0.2915, 0.9094, 0.8023], ["Si", 0.5377, 0.9666, 0.7757], ["O", 0.5163, 0.3505, 0.7612], ["N", 0.3968, 0.1767, 0.9622], ["O", 0.8874, 0.646, 0.9583], ["N", 0.1436, 0.882, 0.9647], ["Si", 0.8651, 0.392, 0.8842], ["O", 0.9666, 0.3578, 0.7309], ["O", 0.7085, 0.5932, 0.8295], ["O", 0.9304, 0.0129, 0.7817], ["N", 0.1701, 0.775, 0.7812], ["Si", 0.0059, 0.636, 0.7828], ["O", 0.93, 0.6088, 0.8127], ["Hf", 0.4512, 0.7208, 0.8827], ["O", 0.1573, 0.113, 0.9298], ["O", 0.5819, 0.6556, 0.6763], ["Si", 0.1977, 0.6502, 0.6944], ["O", 0.0176, 0.4302, 0.8727], ["O", 0.9709, 0.9934, 0.6363], ["O", 0.8291, 0.598, 0.6723], ["O", 0.5358, 0.3923, 0.9205], ["O", 0.2328, 0.9383, 0.8324], ["O", 0.6998, 0.3614, 0.8101], ["O", 0.8016, 0.4494, 0.8604], ["O", 0.5619, 0.6256, 0.7765], ["Si", 0.6603, 0.6638, 0.8531], ["O", 0.4699, 0.0726, 0.6999], ["Si", 0.7466, 0.9232, 0.7106], ["O", 0.418, 0.8737, 0.7491], ["Si", 0.9369, 0.214, 0.7145], ["N", 0.9253, 0.6004, 0.7491], ["O", 0.3016, 0.6204, 0.7768], ["O", 0.9481, 0.1439, 0.9575], ["O", 0.8247, 0.9561, 0.679], ["N", 0.3352, 0.7988, 0.6823], ["Si", 0.8517, 0.1191, 0.8947], ["Hf", 0.066, 0.1781, 0.8618], ["Hf", 0.5021, 0.7274, 0.8014], ["O", 0.422, 0.9559, 0.9551], ["O", 0.6866, 0.8285, 0.6318], ["O", 0.1436, 0.3066, 0.6335], ["N", 0.9974, 0.7306, 0.6272], ["O", 0.5315, 0.5392, 0.6309], ["N", 0.8944, 0.8868, 0.966], ["N", 0.6501, 0.904, 0.7786], ["Si", 0.3925, 0.8261, 0.648], ["O", 0.8608, 0.4754, 0.9132], ["N", 0.0249, 0.2177, 0.9036], ["Si", 0.2956, 0.0051, 0.9511], ["O", 0.6644, 0.5349, 0.7129], ["Si", 0.7974, 0.9492, 0.7599], ["N", 0.0823, 0.1999, 0.7047], ["Si", 0.166, 0.4944, 0.856], ["Si", 0.4908, 0.9432, 0.6911], ["O", 0.6009, 0.1309, 0.773], ["O", 0.3352, 0.0553, 0.7867], ["O", 0.4961, 0.9067, 0.9]]}, "definitions": "The barrier for holes is the channel's valence edge less the insulator's, and that for electrons is the insulator's conduction edge less the channel's. By our own rule, the glass's valence edge passes over one filled level for every 20 anions, which in oxides usually puts it 0.2 to 0.7 eV under the highest, and with nitrogen can put it further. Its conduction edge passes over up to as many empty levels that are spread over fewer than ten atoms.", "run_times": ["r²SCAN and HSE06 on the channel's crystal (4 atoms): 11 s on 16 vCPUs (Intel Xeon).", "melt, quench and vibrations of the glass with PET-MAD, 6 runs (115 atoms): 1,674 to 1,772 s each on 4 vCPUs (AMD EPYC).", "r²SCAN relaxation of the glass in the DFT code, 6 runs (115 atoms): 163 to 928 s each on 16 vCPUs (AMD EPYC, Intel Xeon).", "levels of the glass in the DFT code, once with HSE06 and twice with dielectric-dependent PBE0, 6 runs (115 atoms): 235 to 730 s each on 16 vCPUs (AMD EPYC, Intel Xeon).", "melt and quench of the insulator on the channel with PET-MAD, 10 runs (299 atoms): 1,340 to 2,861 s each on 16 vCPUs (AMD EPYC).", "r²SCAN relaxation of the stack in the DFT code, 10 runs (389 atoms): 364 to 1,131 s each on 16 vCPUs (AMD EPYC, Intel Xeon)."]}